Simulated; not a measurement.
{"formula": "CuH3IO6·H2O", "space_group": "P2_12_12_1", "property": "electric field gradients and quadrupole couplings", "method": {"name": "r²SCAN+rVV10", "program": "dft", "known_error": "In our tests on 74 crystals, none a known magnet or with a U, 83 quadrupole couplings lay typically 10% from the measured ones, but small ones can be far off, and in four salts with nearly degenerate d orbitals Fe's Mössbauer splittings were mostly 1.6 to 3 times too large."}, "notes": ["The gradients are for atoms at rest. Vzz is the tensor's principal value of largest size. A coupling is the size of eQVzz/h, for the isotope's tabulated quadrupole moment Q (Stone, IAEA, INDC(NDS)-0833, 2021). A site's number counts its element's sites in the structure's order.", "Spin–orbit coupling is left out, which can move the gradients at and beside I. In our tests it moved some heavy elements' by next to nothing, and Bi's in Bi₂Se₃ by over half.", "The gradients are those of the magnetic state, whose order, uneven filling of the orbitals or slight distortion can give a site a gradient or an asymmetry that the structure's symmetry forbids. Where it makes a site's atoms differ, the largest is given. An NQR line leaves out the hyperfine field of that order, which would split it.", "Our tests had no ²H. Where water or a CH₃, NH₃ or NH₄ group turns, a measured coupling is an average, and can be far smaller.", "The remaining notes are on the crystal's structure and ground state.", "Without a U, the gap in r²SCAN+rVV10 of a compound with moments on an open d shell can be several times too narrow.", "r²SCAN+rVV10 can choose the wrong magnetic order, or give one to a crystal that really has none."], "caution": "Some of these results are doubtful; see the notes after them.", "values": {"sites": {"Cu": {"Vzz_1e21_V_per_m2": -18.0, "asymmetry": 0.79, "Vzz_axis": "at 84° to its shortest bond (to O)", "isotope": "63Cu", "quadrupole_coupling_size_MHz": 95.9, "highest_NQR_line_MHz": 52.8}, "H1": {"Vzz_1e21_V_per_m2": 3.54, "asymmetry": 0.13, "isotope": "2H", "quadrupole_coupling_size_MHz": 0.245, "highest_NQR_line_MHz": 0.192}, "H2": {"Vzz_1e21_V_per_m2": 3.77, "asymmetry": 0.1, "isotope": "2H", "quadrupole_coupling_size_MHz": 0.26, "highest_NQR_line_MHz": 0.202}, "H3": {"Vzz_1e21_V_per_m2": 2.46, "asymmetry": 0.17, "isotope": "2H", "quadrupole_coupling_size_MHz": 0.17, "highest_NQR_line_MHz": 0.135}, "H4": {"Vzz_1e21_V_per_m2": 2.55, "asymmetry": 0.18, "isotope": "2H", "quadrupole_coupling_size_MHz": 0.177, "highest_NQR_line_MHz": 0.14}, "H5": {"Vzz_1e21_V_per_m2": 2.88, "asymmetry": 0.17, "isotope": "2H", "quadrupole_coupling_size_MHz": 0.199, "highest_NQR_line_MHz": 0.157}, "I": {"Vzz_1e21_V_per_m2": 10.4, "asymmetry": 0.79, "isotope": "127I", "quadrupole_coupling_size_MHz": 173, "highest_NQR_line_MHz": 47.3}, "O1": {"Vzz_1e21_V_per_m2": -12.9, "asymmetry": 0.75, "isotope": "17O", "quadrupole_coupling_size_MHz": 7.99, "highest_NQR_line_MHz": 2.2}, "O2": {"Vzz_1e21_V_per_m2": 13.4, "asymmetry": 0.74, "isotope": "17O", "quadrupole_coupling_size_MHz": 8.27, "highest_NQR_line_MHz": 2.29}, "O3": {"Vzz_1e21_V_per_m2": -14.6, "asymmetry": 0.81, "isotope": "17O", "quadrupole_coupling_size_MHz": 9.03, "highest_NQR_line_MHz": 2.46}, "O4": {"Vzz_1e21_V_per_m2": -13.9, "asymmetry": 0.91, "isotope": "17O", "quadrupole_coupling_size_MHz": 8.59, "highest_NQR_line_MHz": 2.31}, "O5": {"Vzz_1e21_V_per_m2": 16.7, "asymmetry": 0.21, "isotope": "17O", "quadrupole_coupling_size_MHz": 10.3, "highest_NQR_line_MHz": 3.07}, "O6": {"Vzz_1e21_V_per_m2": -13.0, "asymmetry": 0.76, "isotope": "17O", "quadrupole_coupling_size_MHz": 8.04, "highest_NQR_line_MHz": 2.21}, "O7": {"Vzz_1e21_V_per_m2": 13.9, "asymmetry": 0.98, "isotope": "17O", "quadrupole_coupling_size_MHz": 8.58, "highest_NQR_line_MHz": 2.28}}}, "structure": {"cell": {"a": 5.268, "b": 6.155, "c": 15.724}, "sites": [["Cu", "4a", 0.1558, 0.1358, 0.0627], ["H", "4a", 0.0216, 0.7174, 0.0866], ["H", "4a", 0.0619, 0.2853, 0.5029], ["H", "4a", 0.0337, 0.0449, 0.6698], ["H", "4a", 0.074, 0.0828, 0.2656], ["H", "4a", 0.1105, 0.429, 0.6649], ["I", "4a", 0.2089, 0.2032, 0.8464], ["O", "4a", 0.0009, 0.451, 0.8817], ["O", "4a", 0.0096, 0.6198, 0.329], ["O", "4a", 0.0767, 0.5342, 0.6179], ["O", "4a", 0.1115, 0.0609, 0.3279], ["O", "4a", 0.1051, 0.2262, 0.7369], ["O", "4a", 0.0813, 0.7954, 0.0362], ["O", "4a", 0.1673, 0.8055, 0.4593]], "relaxed_in": "r²SCAN+rVV10", "starting_structure": "a calculated one from the Materials Project"}, "ground_state": {"method": "r²SCAN+rVV10", "program": "dft", "energy_above_hull_meV_per_atom": 27, "magnetic_order": "antiferromagnetic"}, "notes_on_the_results": {"notes": ["By Löwdin's projections, Cu's d orbitals hold 9.27 electrons, and dxy + dx²−y² − (dxz + dyz)/2 − dz² is −0.59, with z along the axis of Vzz. These counts move charge from anions to cations, so they compare only between sites with like neighbours, and to about 0.03 electron. A positive imbalance makes Vzz more positive, but uneven p orbitals, which aren't counted, often outweigh it.", "Where the asymmetry is near 1, Vzz's sign and axis say little."]}, "run_times": {"this_property": ["r²SCAN+rVV10 single point with electric field gradients (56 atoms, 72 k-points, spin-polarised): 2.5 min on 16 vCPUs (AMD EPYC).", "r²SCAN+rVV10 single point (56 atoms, 72 k-points, spin-polarised): 3.8 min on 16 vCPUs (AMD EPYC).", "Together these used 99 vCPU-minutes."]}}